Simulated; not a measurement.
{"formula": "MgRh4Sn2", "space_group": "R-3m", "property": "Mössbauer parameters", "of": {"nucleus": "119Sn"}, "method": {"name": "r²SCAN", "program": "dft", "known_error": "In our tests its isomer shifts missed 27 measured ones by 0.12 mm/s on average, and its splittings were typically a quarter off, and too large for tin(II)."}, "notes": ["The parameters are for atoms at rest. Velocities are for the γ ray of 23.87 keV. The splitting has the sign of eQVzz, for the excited level's tabulated quadrupole moment Q of −132 mb (Stone, IAEA, INDC(NDS)-0833, 2021).", "The isomer shift is against CaSnO₃ or SnO₂, from the density at the nucleus by a straight line that is fitted to the measured shifts of 27 sites. How well it ranks similar crystals hasn't been tested.", "Spin–orbit coupling is left out, which can move the gradients at and beside Sn. In our tests it moved some heavy elements' by next to nothing, and Bi's in Bi₂Se₃ by over half."], "values": {"sites": {"Sn": {"isomer_shift_mm_per_s": 1.4, "quadrupole_splitting_mm_per_s": -0.09, "Vzz_1e21_V_per_m2": 1.09, "asymmetry": 0, "Vzz_axis": "along c (towards a neighbouring Rh)"}}}, "structure": {"cell": {"a": 4.351, "c": 21.406}, "sites": [["Mg", "3a", 0, 0, 0], ["Rh", "6c", 0, 0, 0.1248], ["Rh", "6c", 0, 0, 0.3749], ["Sn", "6c", 0, 0, 0.2467]], "relaxed_in": "r²SCAN", "starting_structure": "a calculated one from the Alexandria database"}, "ground_state": {"method": "r²SCAN", "program": "dft", "energy_above_hull_meV_per_atom": 78, "magnetic_order": "none"}, "notes_on_the_results": {"notes": ["By Löwdin's projections, Sn's valence shell holds 1.35 s and 2.79 p electrons, of which the p orbital along the axis of Vzz holds 0.93 electrons, and the two across it 0.93 each on average. These counts move charge from anions to cations, so they compare only between sites with like neighbours, and to about 0.03 electron. In our tests an imbalance of under 0.2 electron followed the gradient poorly. In a few test crystals an s electron was worth about +3.6 mm/s of shift, and a p electron −0.4."]}, "run_times": {"this_property": ["r²SCAN single point with electric field gradients (7 atoms, 4,000 k-points): 14 s on 16 vCPUs (AMD EPYC).", "r²SCAN single point with electric field gradients (7 atoms, 1,728 k-points): 28 s on 4 vCPUs (Intel Xeon).", "r²SCAN single point (7 atoms, 864 k-points): 24 s on 4 vCPUs (AMD EPYC).", "Together these used 7.2 vCPU-minutes."]}}